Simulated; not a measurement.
{"formula": "YScCu2Sn2", "space_group": "P3m1", "property": "Mössbauer parameters", "of": {"nucleus": "119Sn"}, "method": {"name": "r²SCAN", "program": "dft", "known_error": "In our tests its isomer shifts missed 27 measured ones by 0.12 mm/s on average, and its splittings were typically a quarter off, and too large for tin(II)."}, "notes": ["The parameters are for atoms at rest. Velocities are for the γ ray of 23.87 keV. The splitting has the sign of eQVzz, for the excited level's tabulated quadrupole moment Q of −132 mb (Stone, IAEA, INDC(NDS)-0833, 2021). A site's number counts its element's sites in the structure's order.", "The isomer shift is against CaSnO₃ or SnO₂, from the density at the nucleus by a straight line that is fitted to the measured shifts of 27 sites. How well it ranks similar crystals hasn't been tested.", "Spin–orbit coupling is left out, which can move the gradients at and beside Sn. In our tests it moved some heavy elements' by next to nothing, and Bi's in Bi₂Se₃ by over half."], "structure": {"cell": {"a": 4.441, "c": 7.124}, "sites": [["Y", "1a", 0, 0, 0], ["Sc", "1a", 0, 0, 0.4989], ["Cu", "1b", "1/3", "2/3", 0.3374], ["Cu", "1c", "2/3", "1/3", 0.8149], ["Sn", "1b", "1/3", "2/3", 0.7194], ["Sn", "1c", "2/3", "1/3", 0.2417]], "relaxed_in": "r²SCAN", "starting_structure": "a calculated one from the Open Quantum Materials Database"}, "values": {"sites": {"Sn1": {"isomer_shift_mm_per_s": 1.59, "quadrupole_splitting_mm_per_s": -0.41, "Vzz_1e21_V_per_m2": 4.95, "asymmetry": 0, "Vzz_axis": "along c (towards a neighbouring Cu)"}, "Sn2": {"isomer_shift_mm_per_s": 1.68, "quadrupole_splitting_mm_per_s": -0.8, "Vzz_1e21_V_per_m2": 9.69, "asymmetry": 0, "Vzz_axis": "along c"}}, "mean_isomer_shift_mm_per_s": 1.64}, "ground_state": {"method": "r²SCAN", "program": "dft", "energy_above_hull_meV_per_atom": 18, "magnetic_order": "none"}, "notes_on_the_results": {"notes": ["By Löwdin's projections, Sn1's valence shell holds 1.40 s and 3.52 p electrons, of which the p orbital along the axis of Vzz holds 1.13 electrons, and the two across it 1.19 each on average; Sn2's valence shell holds 1.41 s and 3.46 p electrons, of which the p orbital along the axis of Vzz holds 1.08 electrons, and the two across it 1.19 each on average. These counts move charge from anions to cations, so they compare only between sites with like neighbours, and to about 0.03 electron. In our tests an imbalance of under 0.2 electron followed the gradient poorly. In a few test crystals an s electron was worth about +3.6 mm/s of shift, and a p electron −0.4."]}, "run_times": {"this_property": ["r²SCAN single point with electric field gradients (6 atoms, 3,600 k-points): 27 s on 16 vCPUs (AMD EPYC).", "r²SCAN single point with electric field gradients (6 atoms, 1,764 k-points): 39 s on 4 vCPUs (AMD EPYC).", "r²SCAN single point (6 atoms, 847 k-points): 29 s on 4 vCPUs (AMD EPYC).", "Together these used 12 vCPU-minutes."]}}